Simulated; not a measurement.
{"formula": "ZnTiSb2O6", "space_group": "P1", "property": "band gap under pressure", "method": {"name": "r²SCAN, from cells of slightly less and more volume with the shape and atoms relaxed, at 0 K", "program": "dft", "known_error": "In our tests of r²SCAN on nine mostly stiff crystals without moments, the gap's dE/d ln V was on average 1.0 eV from the measured one and its dE/dP 7 meV per GPa, though a soft crystal's error per GPa can be many times that."}, "notes": ["The slopes leave out spin–orbit coupling, which can change them.", "The remaining notes are on the crystal's structure and ground state.", "The gap in r²SCAN is typically 20 to 30% too narrow, by our tests."], "caution": "Some of these results are doubtful; see the notes after them.", "values": {"gap_slope_with_pressure_meV_per_GPa": null, "gap_slope_with_log_volume_eV": null, "least_direct_gap_slope_with_log_volume_eV": null, "hydrostatic_bulk_modulus_GPa": 51.7}, "structure": {"cell": {"a": 5.383, "b": 5.403, "c": 5.868, "alpha": 116.13, "beta": 113.65, "gamma": 91.84}, "sites": [["Zn", "1a", 0, 0, 0], ["Ti", "1a", 0.4858, 0.4484, 0.9703], ["Sb", "1a", 0.3461, 0.7213, 0.5621], ["Sb", "1a", 0.8652, 0.3061, 0.5548], ["O", "1a", 0.1335, 0.2289, 0.8601], ["O", "1a", 0.1585, 0.258, 0.4075], ["O", "1a", 0.178, 0.6877, 0.8367], ["O", "1a", 0.6268, 0.1341, 0.8705], ["O", "1a", 0.6402, 0.6235, 0.3508], ["O", "1a", 0.6665, 0.6425, 0.8399]], "relaxed_in": "r²SCAN", "starting_structure": "a calculated one from the Alexandria database"}, "ground_state": {"method": "r²SCAN", "program": "dft", "energy_above_hull_meV_per_atom": 77, "band_gap_eV": 2.97, "band_gap_with_spin_orbit_eV": 2.95, "magnetic_order": "none"}, "notes_on_the_results": {"notes": ["With 2% less and more volume (steps of 0.02 in ln V), and the shape and atoms relaxed, the pressure changes by +1.12 and −0.95 GPa, which is a bulk modulus of 51.7 GPa. Each 1% of volume changes a by 0.36%, b by 0.24% and c by 0.22%, and the angles too.", "The r²SCAN gap changes by −51 meV when squeezed and by +21 meV when stretched. Those make no single slope. The squeezed side alone gives a dE/d ln V of 2.53 eV and the stretched side 1.05, and neither counts as a result.", "The least direct gap changes by −34 meV when squeezed and by +45 meV when stretched. Those make no single slope. The squeezed side alone gives a dE/d ln V of 1.69 eV and the stretched side 2.26, and neither counts as a result."]}, "run_times": {"this_property": ["r²SCAN relaxation in a fixed cell, 11 runs (10 atoms, 294 k-points): from 22 s (4 steps) to 55 s (8 steps) on 16 vCPUs (Intel Xeon), summing to 6.7 min.", "r²SCAN single point with band energies, 2 runs (10 atoms, 72 k-points): 8 s (bands at 127 k-points) and 10 s (bands at 147 k-points) on 16 vCPUs (Intel Xeon).", "r²SCAN single point with band energies (10 atoms, 72 k-points, bands at 117 k-points): 18 s on 4 vCPUs (Intel Xeon).", "Together these used 1.9 vCPU-hours."]}}